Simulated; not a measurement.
{"formula": "MgZrPd2Bi2", "space_group": "I-42d", "property": "band gap", "method": {"name": "HSE06, without phonons or spin–orbit coupling, but for the values that name the coupling", "program": "dft", "known_error": "In our tests HSE06 closed several narrow gaps, of up to 0.3 eV, and an optical one of 0.75 eV. A zero can also be false where the real crystal has a lower symmetry."}, "caution": "The crystal's structure or ground state is in some doubt; see the notes after the results.", "structure": {"cell": {"a": 6.465, "c": 12.996}, "sites": [["Mg", "4a", 0, 0, 0], ["Zr", "4b", 0, 0, 0.5], ["Pd", "8d", 0.2623, 0.25, 0.125], ["Bi", "8c", 0, 0, 0.2454]], "relaxed_in": "r²SCAN", "starting_structure": "a calculated one from the Open Quantum Materials Database"}, "values": {"band_gap_eV": 0.0, "band_gap_with_spin_orbit_eV": 0.0}, "ground_state": {"method": "r²SCAN", "program": "dft", "energy_above_hull_meV_per_atom": 0, "band_gap_eV": 0.0, "band_gap_with_spin_orbit_eV": 0.0, "magnetic_order": "none"}, "notes_on_the_results": {"notes": ["The bands touch, cross or nearly do, so any gap is under 0.05 eV.", "The band edges aren't followed once the gap has closed, so how far the bands overlap or have crossed is unknown.", "When HSE06 is made self-consistent with spin–orbit coupling, any gap is still under 0.05 eV.", "The remaining notes are on the crystal's structure and ground state.", "The ground state's bands, in r²SCAN, touch or overlap only slightly, and that functional can close a real gap."]}, "run_times": {"this_property": ["HSE06 single point with band energies (12 atoms, 75 k-points, bands at 5 k-points): 2.5 min on 16 vCPUs (AMD EPYC).", "HSE06+SOC single point with band energies (12 atoms, 75 k-points, bands at 3 k-points): 8.0 min on 32 vCPUs (AMD EPYC).", "Together these used 4.9 vCPU-hours."]}}